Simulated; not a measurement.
{"formula": "Cd4ZnSe5", "space_group": "R3m", "property": "point defect", "of": {"defect": "Li on Zn's site"}, "method": {"name": "r²SCAN+rVV10 supercell at one k-point, searched from several starting structures in PBEsol, corrected for its size, and set against HSE06's band edges", "program": "VASP 6.6.1, with our DFT code for the band edges and the permittivity, and pydefect 0.10.1 for the correction", "known_error": "Twenty-four acceptors' levels were 0.26 eV from measured ones on average, and mostly too deep, and localised holes were up to 0.8 eV too deep; formation energies were 0.5 eV off for Schottky and Frenkel pairs, nearly all in halides, and a like calculation of neutral oxygen vacancies was 0.8 eV off."}, "notes": ["Charges from +1 to −1 were calculated, in a supercell of 70 atoms whose images lie 11.2 Å apart. There, at one mean-value k-point, away from Γ, VASP relaxed ten defect structures with PBEsol, and then, with r²SCAN+rVV10, the best at each charge that the defect held. A relaxation stops, often at its first step in the second functional, once it is predicted to gain under 4 meV more in the first or 8 meV in the second, and that gain is counted. One that runs out of steps may have up to 50 meV left. The size correction (after Kumagai and Oba) uses a static permittivity of 9.7 to 10.1 by axis.", "Only the nearest neighbours are listed, so longer bonds may be left out."], "caution": "Some of these results are doubtful; see the notes after them.", "values": {"host_band_gap_eV": 1.57, "stable_charges": [0, -1], "further_charges_may_be_stable": true, "transition_levels": [{"charges": "0/-1", "above_valence_band_eV": 0.11, "below_conduction_band_eV": 1.46}], "formation_energy_with_fermi_level_at_valence_band_top_eV": {"+1": 0.95, "0": 0.71, "-1": 0.82}, "formation_energy_with_fermi_level_in_mid_gap_eV": 0.03, "growth_for_these_energies": {"favours_the_defect": "most", "chemical_potentials_from_elements_at_0_K_eV": {"Li": -2.13, "Zn": -1.66}, "in_equilibrium_with": ["the phases into which the crystal would decompose, in its place", "elemental Se", "solid ZnSe from the Materials Project", "solid Li₂Se from the Materials Project"]}, "unpaired_electrons": {"0": 1, "-1": 0}}, "structure": {"cell": {"a": 4.24, "c": 52.336}, "sites": [["Cd", "3a", 0, 0, 0], ["Cd", "3a", 0, 0, 0.1965], ["Cd", "3a", 0, 0, 0.4018], ["Cd", "3a", 0, 0, 0.5983], ["Zn", "3a", 0, 0, 0.7986], ["Se", "3a", 0, 0, 0.0503], ["Se", "3a", 0, 0, 0.2468], ["Se", "3a", 0, 0, 0.4523], ["Se", "3a", 0, 0, 0.6485], ["Se", "3a", 0, 0, 0.8452]], "relaxed_in": "r²SCAN+rVV10", "starting_structure": "a calculated one from the Alexandria database"}, "ground_state": {"method": "r²SCAN+rVV10", "program": "our DFT code", "energy_above_hull_meV_per_atom": 18, "magnetic_order": "none"}, "notes_on_the_results": {"notes": ["Aligned by the mean electrostatic potential, HSE06's valence-band top lies 0.27 eV below r²SCAN+rVV10's, and its conduction-band bottom 0.26 eV above r²SCAN+rVV10's, whose gap is 1.04 eV with the supercell's settings. Unless it is said below, a deep level stays put while those edges move, so its depth changes by that edge's shift.", "At the level (0/−1) the hole is localised on a single Se (one with 1 Cd, 1 Li and 2 Zn neighbours), though it is at the point of spreading. Its energy is taken from the orbital that it empties, in the distorted cell with that orbital filled, since r²SCAN would spread it out, and moves with the valence-band top from r²SCAN to HSE06. In our tests holes that spread this far over their neighbours came out 0.2 to 0.3 eV too deep in a cell of the usual size. So this acceptor may really be shallow. It isn't known whether the defect can turn positive, since no starting structure put a second hole into the first one's distortion.", "At a charge of −1, it has 4 Se at 2.50 to 2.64 Å, where Zn had 4 Se at 2.44 to 2.54 Å. At a charge of 0 the defect has the localised hole. 39% of its orbital is on one Se, with 7% on another Se nearby. The first Se's 2 bonds to Zn, of 2.47 Å, lengthen by 0.08 Å, its bond to Cd, of 2.61 Å, lengthens by 0.04 Å, and its bond to Li, of 2.61 Å, lengthens by 0.45 Å. The Se moves 0.28 Å relative to those neighbours.", "At a charge of +1 it or the atoms near it can rearrange, but the best such structure that was found misses being stable by 0.24 eV where it comes nearest: it has 4 Se at 2.51 to 2.74 Å, where Zn had 4 Se at 2.44 to 2.54 Å, and lies 0.6 Å off the site, and one Se atom has moved 1.1 Å off its site, and two Se have formed a bond of 2.44 Å.", "These energies put the crystal 18 meV per atom above its competing phases of other formulas, which is within the functional's error, so it is taken as level with them, which narrows the chemical potentials' range or fixes them.", "These further numbers aren't settled. The distortion that traps the hole costs 0.41 eV, so that its light would peak at 1.05 eV.", "With the Fermi level less than 0.75 eV below the conduction-band bottom its energy is below zero, so it would form until it had pushed the Fermi level back.", "The remaining notes are on the crystal's structure and ground state.", "At its size, the gap in r²SCAN+rVV10 is typically 20 to 40% too narrow, by our tests, and can be under half the real one."]}, "run_times": {"this_property": ["Our DFT code, r²SCAN single point, 2 runs (10 atoms): 15 s (49 k-points) and 31 s (169 k-points) on 4 vCPUs (AMD EPYC).", "Our DFT code, r²SCAN single point with band energies, 2 runs (10 atoms, 49 k-points): 15 s (bands at 3 k-points) and 25 s (bands at 28 k-points) on 4 vCPUs (AMD EPYC).", "Our DFT code, HSE06 single point (10 atoms, 64 k-points): 83 s on 16 vCPUs (Intel Xeon).", "Our DFT code, r²SCAN single point with band energies (10 atoms, 100 k-points, bands at 4 k-points): 15 s on 4 vCPUs (Intel Xeon 6975P-C).", "Our DFT code, r²SCAN DFPT Γ-point phonons, permittivity and Born charges with their ground state (10 atoms, 100 k-points, 200-point k-mesh for the density and further k-points of its own for the field's response): 6.9 min on 4 vCPUs (Intel Xeon Platinum 8488C).", "pydefect, finite-size charge corrections, 16 runs: 2 to 3 s each on 4 vCPUs, summing to 35 s.", "Its runs, timed or not, include those on the perfect crystal, and any on an element, but not those behind its hull of competing phases."]}}